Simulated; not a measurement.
{"formula": "ScMgSb", "space_group": "P4/nmm", "property": "relaxed structure and formation energy", "method": {"name": "r²SCAN", "program": "dft", "known_error": "On compounds other than oxides and halides in our tests, it missed measured formation enthalpies by 0.06 eV per atom and volumes by 1.6% on average. Its competing phases and elements may have used any of our builds. Put on one zero, their energies agreed within 0.13 meV per atom in nine of ten, but about one magnetic run in fifty ended in another state."}, "notes": ["A learned potential took the relaxation's first steps, and DFT finished it. No distortion of lower symmetry was looked for, except any that an order of spins or orbitals brings, so the crystal may be unstable against one.", "The values with spin–orbit coupling rest on a further run, with no atom moved and the spins started along c. All the others leave it out.", "The hull is built from a list of measured and predicted phases of these elements, in the same method. Most of those were relaxed by a learned potential and then loosely by DFT, which in a few left the potential's cell as it was.", "In our tests the cohesive energies of 22 transition metals missed by 0.4 eV per atom on average, and a compound carries its elements' errors in proportion.", "The states at the Fermi level are averaged over about 0.1 eV.", "The formation energy is relative to hcp Sc (ferromagnetic in r²SCAN, unlike the real metal; the moments lower that metal by about 40 meV per Sc atom), hcp Mg and rhombohedral Sb.", "Our list of phases has no other structure of this formula, so none was compared.", "r²SCAN can give a metal moments that are too large, or that the real one lacks, and can choose the wrong order."], "caution": "Some of these results are doubtful; see the notes after them.", "structure": {"origin_choice": 2, "cell": {"a": 4.463, "c": 7.215}, "sites": [["Sc", "2a", 0.75, 0.25, 0], ["Mg", "2c", 0.25, 0.25, 0.3257], ["Sb", "2c", 0.25, 0.25, 0.724]], "relaxed_in": "r²SCAN", "before_relaxation": {"source": "a calculated one from the Alexandria database", "space_group": "P4/nmm", "origin_choice": 2, "cell": {"a": 4.504, "c": 7.191}, "sites": [["Sc", "2a", 0.75, 0.25, 0], ["Mg", "2c", 0.25, 0.25, 0.3222], ["Sb", "2c", 0.25, 0.25, 0.7238]]}}, "values": {"formation_energy_eV_per_atom": -0.655, "energy_above_hull_meV_per_atom": 92, "cohesive_energy_eV_per_atom": 3.42, "band_gap_eV": 0.0, "states_at_fermi_level_per_eV_per_atom": 0.51, "unenhanced_sommerfeld_coefficient_mJ_per_K2_per_mol_of_atoms": 1.21, "density_g_per_cm3": 4.41, "volume_Å3_per_atom": 23.95, "magnetic_order": "ferromagnetic", "kind_of_order_is_decided_in_this_method": false, "net_moment_μB_per_formula_unit": 0.58, "formation_energy_with_spin_orbit_eV_per_atom": -0.654, "band_gap_with_spin_orbit_eV": 0.0, "states_at_fermi_level_with_spin_orbit_per_eV_per_atom": 0.51, "dimensions_of_bonding": 3, "is_polar": false, "nearest_neighbours_Å": {"Mg–Sb": 2.87, "Sc–Sb": 2.99}, "neighbours": {"Sc": "4 Sb at 2.99 Å, 4 Sc at 3.16 Å and 4 Mg at 3.24 Å", "Mg": "5 Sb (1 at 2.87 and 4 at 3.18 Å) and 4 Sc at 3.24 Å", "Sb": "5 Mg (1 at 2.87 and 4 at 3.18 Å) and 4 Sc at 2.99 Å"}, "lowest_mixture_of_other_formulas": [{"formula": "ScSb", "space_group": "Fm-3m", "share_of_atoms": 0.667, "formation_energy_eV_per_atom": -1.121, "structure_is_from": "the Materials Project"}, {"formula": "Mg", "share_of_atoms": 0.333}], "energy_above_that_mixture_meV_per_atom": 92}, "notes_on_the_results": {"notes": ["The magnetic order is undecided, since the lowest states are too close to rank with confidence."]}, "run_times": {"relaxation_and_ground_state": ["The learned potential PET-MAD, first guess at the structure, which DFT may not use (6 atoms): 10 s on 4 vCPUs (AMD EPYC).", "r²SCAN single point, 10 runs: from 5 s (6 atoms, 216 k-points, light settings) to 29 s (6 atoms, 800 k-points, spin-polarised) on 4 vCPUs (AMD EPYC), summing to 2.3 min.", "r²SCAN single point, 5 runs (spin-polarised): from 9 s (12 atoms, 108 k-points, light settings) to 44 s (24 atoms, 200 k-points) on 16 vCPUs (AMD EPYC), summing to 1.7 min.", "r²SCAN relaxation, 2 runs (spin-polarised, 6 steps): 10 s (6 atoms, 294 k-points) and 35 s (24 atoms, 72 k-points) on 16 vCPUs (AMD EPYC).", "r²SCAN single point (6 atoms, 216 k-points, spin-polarised, light settings): 20 s on 4 vCPUs (AMD EPYC).", "r²SCAN single point with band energies (6 atoms, 800 k-points, bands at 160 k-points, spin-polarised): 13 s on 16 vCPUs (AMD EPYC).", "r²SCAN single point with density of states (6 atoms, 128 k-points, 1,024-point k-mesh for the density of states, spin-polarised): 21 s on 4 vCPUs (AMD EPYC).", "r²SCAN+SOC single point with density of states (6 atoms, 128 k-points, 1,024-point k-mesh for the density of states): 16 s on 16 vCPUs (AMD EPYC).", "Together these used 59 vCPU-minutes."]}}